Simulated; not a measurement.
{"what": "The passage of one Pt atom through monolayer h-BN with a single B vacancy, at 6% biaxial tension.", "series": ["Metals through monolayer h-BN with a single B vacancy, at 6% biaxial tension (the metal changes)", "Pt through monolayer h-BN with a single B vacancy, under biaxial tension (the strain changes)"], "method": "Plane-wave PAW DFT in our DFT code, with a smooth cutoff about 570 eV, Gaussian smearing of 0.01 eV, a dipole correction and a search for lower electronic states at each minimum and top. Structures, and every value that names no other method, are from r²SCAN+rVV10 on Γ alone, at its own lattice constant. The values of HSE06+rVV10, rev-vdW-DF2, RPBE are single points at those structures, and not their own minima or saddles. HSE06's rVV10 has our DFT code's own fitted damping. RPBE has no dispersion. The periodic cell is neutral, with one guest, and the sheet free-standing, with no substrate, metal film or field. Energies are static, with no zero-point or thermal terms, and with collinear spin and no spin–orbit coupling.", "search": "The learned potential PET-MAD-S 1.6 proposed the structures: it dropped the atom on up to ten spots of each face (or of one, where they're alike) and put it at 16 random places in the sheet, all within 2.3 Å of the defect's middle, and relaxed 1 way through, of which 1 had its minima relaxed in DFT. The minima and tops given here were then relaxed in r²SCAN+rVV10, with every atom free and the cell fixed, the tops by a climbing elastic band. The atom was also dropped into the widest channel in r²SCAN+rVV10 itself. The path is the lowest over all those hops, which may be joined through copies by symmetry. Hops that looked far lower than the highest weren't climbed. No path was tried on which the atom stays behind in place of one of the sheet's, so a lower route may exist.", "lab_check": "The barriers are unchecked, as we found no measured one for a metal's passage through a known opening. Against related measurements, mostly on supported sheets or bulk crystals, r²SCAN+rVV10 missed two of our marks. Taking a top under the free atom's energy plus 0.3 eV as passable, it gave 4 of 5 reported outcomes (3 of them inferred with DFT's help), but not the only one that was blocked, Au at bilayer silica. For K on graphene it gave a binding 46% (0.46 eV) stronger, and a height just over 7% lower, than those on graphite, against marks of 25% and 7%. It met our marks on 6 bond lengths in graphene's holes (1.2% off on average; 4 are EXAFS fits of N-doped carbon powders) and on adatoms' sites and magnetism (5 of 6 right, but not Co's site).", "known_errors": "The search can miss a lower path or minimum. A second one, with other random starts and twice the effort, moved 5 of 58 random cases' barriers by over 0.1 eV: one down by 0.4 eV (53%), and four up by 8 to 14%. Another learned potential led DFT to a barrier over 0.1 eV lower in 2 of 27 (by 4 to 5%), and to such a deeper minimum in 1 of 28 (by 7% of its binding). Cells about twice as large moved 10 barriers by 0.05 eV on average (1.5% of their mean, but 45% of the smallest), and their binding energies by up to 7%, though the cases that depend most on the k-mesh weren't among them. In 4 cases VASP, on the same structures, differed by up to 0.02 eV in the barrier (at most 8%) and up to 0.13 eV in the binding energy (29% of that one).", "definitions": "A minimum counts if the guest has pulled none of the sheet's atoms from its place and lies within 3.1 Å of the defect's axis, or else only where no other was found. A landing is the lowest such one that an atom dropped from that side relaxed into, which can lie within the sheet, or at which the proposed paths stopped at over 0.5 Å from the middle on that side, if the way from there has the same top. A barrier is the path's top over that landing, so it leaves out the energy to get away again afterwards. The binding energy is the free atom's and the empty sheet's, less that of the deepest minimum that counts, which needn't lie on the path. A height is over the sheet's middle plane, as that lies about the atom. The solid metal is fcc Pt.", "empty_sheet": {"cell": "N36B35", "unstrained_lattice_constant_A": 2.499, "faces_are_alike": true, "widest_straight_channel_radius_to_the_nuclei_A": 1.88, "buckling_A": 0.0, "cell_moment_muB": {"r²SCAN+rVV10": 1.0, "HSE06+rVV10": 1.0, "rev-vdW-DF2": 1.0, "RPBE": 1.0}, "highest_filled_and_lowest_empty_level_from_the_upper_vacuum_eV": {"r²SCAN+rVV10": [-6.23, -4.73], "HSE06+rVV10": [-6.78, -4.36]}, "about": "This is the lowest form that was found from starts near the plain cut. One whose atoms have hopped to other sites could be lower.", "largest_move_as_the_opening_relaxed_A": 0.36}, "free_atom_moment_muB": {"r²SCAN+rVV10": 2.0, "HSE06+rVV10": 2.0, "rev-vdW-DF2": 2.0, "RPBE": 2.0}, "outcome": "In r²SCAN+rVV10 the opening holds the atom 5.4 eV more tightly than the perfect sheet does, so getting away costs more than passing.", "energies": {"barrier_from_above_eV": {"r²SCAN+rVV10": 0.38, "HSE06+rVV10": 0.38, "rev-vdW-DF2": 0.42, "RPBE": 0.51}, "binding_energy_eV": {"r²SCAN+rVV10": 7.58, "HSE06+rVV10": 7.46, "rev-vdW-DF2": 7.76, "RPBE": 6.56}, "top_over_the_free_atom_eV": {"r²SCAN+rVV10": -7.19, "HSE06+rVV10": -7.08, "rev-vdW-DF2": -7.34, "RPBE": -6.05}, "deepest_minimum_over_the_solid_metal_eV": {"r²SCAN+rVV10": -1.47}, "top_over_the_solid_metal_eV": {"r²SCAN+rVV10": -1.08}, "deepest_minimum_over_an_adatom_on_the_perfect_sheet_eV": {"r²SCAN+rVV10": -5.39, "HSE06+rVV10": -5.46, "rev-vdW-DF2": -5.53, "RPBE": -5.09}, "top_over_an_adatom_on_the_perfect_sheet_eV": {"r²SCAN+rVV10": -5.0, "HSE06+rVV10": -5.08, "rev-vdW-DF2": -5.11, "RPBE": -4.58}}, "agreement": {"barrier_from_above": "The 4 functionals span 0.13 eV (34% of r²SCAN+rVV10's value), and agree on the sign.", "binding_energy": "The 4 functionals span 1.20 eV (16% of r²SCAN+rVV10's value), and agree on the sign.", "top_over_the_free_atom": "The 4 functionals span 1.29 eV (18% of r²SCAN+rVV10's value), and agree on the sign."}, "rates": {"about": "log₁₀ of the passages a second of an atom at the upper landing, by Arrhenius's law with an assumed, and not calculated, attempt frequency of 10¹³ per second. It leaves out getting away on the far side, and the atom's leaving by easier ways.", "at_100_C": {"r²SCAN+rVV10": 7.9, "HSE06+rVV10": 7.9, "rev-vdW-DF2": 7.3, "RPBE": 6.1, "spread_in_decades": 1.8}, "at_400_C": {"r²SCAN+rVV10": 10.2, "HSE06+rVV10": 10.2, "rev-vdW-DF2": 9.9, "RPBE": 9.2, "spread_in_decades": 1.0}}, "landing_from_above": {"height_A": 0.69, "nearest_neighbours_A": {"N": [1.93, 1.96, 1.96]}, "guest_hirshfeld_moment_muB": 0.56, "guest_bader_charge_e": 0.8, "largest_move_of_a_sheet_atom_A": 0.16, "cell_moment_muB": {"r²SCAN+rVV10": 1.0, "HSE06+rVV10": 1.0, "rev-vdW-DF2": 1.0, "RPBE": 1.0}, "highest_filled_and_lowest_empty_level_from_the_upper_vacuum_eV": {"r²SCAN+rVV10": [-4.82, -4.15], "HSE06+rVV10": [-5.52, -3.79]}}, "top_of_the_path": {"height_A": -0.0, "nearest_neighbours_A": {"N": [1.91, 1.91, 1.92]}, "guest_hirshfeld_moment_muB": 0.5, "guest_bader_charge_e": 0.83, "largest_move_of_a_sheet_atom_A": 0.1, "cell_moment_muB": {"r²SCAN+rVV10": 1.0, "HSE06+rVV10": 1.0, "rev-vdW-DF2": 1.0, "RPBE": 1.0}, "highest_filled_and_lowest_empty_level_from_the_upper_vacuum_eV": {"r²SCAN+rVV10": [-5.34, -4.18], "HSE06+rVV10": [-6.11, -3.83]}, "energy_of_bending_the_sheet_alone_eV": 0.43}, "path": {"about": "From above to below, in r²SCAN+rVV10. Energies count from the landing from above, and the images' include the smearing's entropy.", "steps": [{"minimum_eV": 0.0, "height_A": 0.69, "nearest_neighbours_A": {"N": [1.93, 1.96, 1.96]}}, {"hop": "climbed", "top_eV": 0.38, "images_height_A": [0.69, 0.63, -0.0, -0.67, -0.69], "images_eV": [0.0, 0.01, 0.38, 0.0, 0.0], "images_cell_moment_muB": [1.0, 1.0, 1.0, 1.0, 1.0]}, {"minimum_eV": 0.0, "height_A": -0.69, "nearest_neighbours_A": {"N": [1.93, 1.96, 1.96]}}], "crosses_this_far_from_the_axis_A": 0.1}, "structures": {"about": "Cartesian positions in Å, from r²SCAN+rVV10, of the guest and of 24 of the sheet's atoms about its way.", "cell": [[15.896, 0.0, 0.0], [-7.948, 13.767, 0.0], [0.0, 0.0, 14.0]], "empty": ["N 1.64 -0.95 0.00", "B -1.37 2.37 0.00", "N -0.01 1.89 0.00", "N -1.35 3.90 0.00", "B 1.37 -2.38 0.00", "N 2.70 -3.12 0.00", "B 2.74 0.00 0.00", "N 4.05 -0.78 0.00", "B 1.37 2.37 0.00", "N 2.67 1.54 0.00", "B 0.00 4.64 0.00", "N 1.35 3.89 0.00", "B 4.01 -2.32 0.00", "B 3.99 2.30 0.00", "N -4.04 -0.78 0.00", "B -4.01 -2.32 0.00", "N -2.70 -3.11 0.00", "B -2.73 0.00 0.00", "N -1.63 -0.94 0.00", "B -3.99 2.31 0.00", "N -2.67 1.54 0.00", "B 0.00 -4.61 0.00", "B -1.36 -2.37 0.00", "N 0.00 -3.09 0.00"], "landing_from_above": ["Pt 0.04 0.02 0.75", "N 1.60 -0.98 0.12", "B -1.38 2.44 0.04", "N -0.05 1.88 0.12", "N -1.37 3.93 -0.02", "B 1.42 -2.42 0.04", "N 2.72 -3.15 -0.02", "B 2.75 -0.06 0.04", "N 4.06 -0.80 -0.01", "B 1.32 2.41 0.04", "N 2.64 1.52 0.04", "B -0.01 4.66 -0.01", "N 1.34 3.91 -0.01", "B 4.03 -2.34 -0.01", "B 3.97 2.29 0.01", "N -4.03 -0.77 -0.01", "B -4.00 -2.31 -0.01", "N -2.68 -3.11 -0.01", "B -2.74 0.00 0.04", "N -1.54 -0.89 0.12", "B -4.00 2.31 0.00", "N -2.68 1.56 0.03", "B 0.00 -4.62 0.00", "B -1.37 -2.37 0.04", "N 0.01 -3.10 0.03"], "top_of_the_path": ["Pt 0.09 0.05 0.00", "N 1.66 -1.03 0.00", "B -1.40 2.47 0.00", "N -0.06 1.95 0.00", "N -1.38 3.96 0.00", "B 1.44 -2.45 0.00", "N 2.74 -3.18 0.00", "B 2.78 -0.08 0.00", "N 4.08 -0.81 0.00", "B 1.32 2.45 0.00", "N 2.63 1.52 0.00", "B -0.02 4.68 0.00", "N 1.34 3.94 0.00", "B 4.04 -2.35 0.00", "B 3.97 2.29 0.00", "N -4.04 -0.77 0.00", "B -4.01 -2.31 0.00", "N -2.69 -3.12 0.00", "B -2.75 0.00 0.00", "N -1.57 -0.91 0.00", "B -4.00 2.32 0.00", "N -2.69 1.57 0.00", "B 0.00 -4.62 0.00", "B -1.38 -2.38 0.00", "N 0.01 -3.11 0.00"]}, "run_times": ["relaxation with r²SCAN+rVV10 in our DFT code (2 atoms): 4 s on 8 vCPUs (AMD EPYC).", "starting structures, relaxed by the learned potential PET-MAD-S 1.6 (71 atoms): 71 s on 4 vCPUs (AMD EPYC).", "r²SCAN+rVV10 relaxations in our DFT code, with searches for lower electronic states, 17 runs (71 to 72 atoms): 107 to 244 s each on 16 vCPUs (AMD EPYC, Intel Xeon).", "a search for resting places and paths, by the learned potential PET-MAD-S 1.6 (72 atoms): 108 s on 8 vCPUs (Intel Xeon).", "r²SCAN+rVV10 climbing elastic band in our DFT code, with a search for lower electronic states at its top (72 atoms): 671 s on 16 vCPUs (Intel Xeon).", "single points in our DFT code, with searches for lower electronic states, by r²SCAN+rVV10, rev-vdW-DF2, RPBE, 4 runs (1 to 72 atoms): 168 to 421 s each on 16 vCPUs (AMD EPYC, Intel Xeon).", "HSE06+rVV10 single point in our DFT code, started from r²SCAN+rVV10's, with searches for lower electronic states, 2 runs (72 atoms): 25 to 27 s each on one H100.", "single points in our DFT code, with searches for lower electronic states, by r²SCAN+rVV10 (71 atoms): 71 s on 16 vCPUs (AMD EPYC).", "HSE06+rVV10 single point in our DFT code, started from r²SCAN+rVV10's, with searches for lower electronic states, 2 runs (1 to 71 atoms): 19 to 45 s each on one H200.", "r²SCAN+rVV10 relaxation of the solid metal in our DFT code (1 atoms): 10 s on 8 vCPUs (AMD EPYC)."]}